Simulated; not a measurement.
{"formula": "AgAuP3", "space_group": "C2/m", "property": "lattice thermal conductivity", "of": {"temperature_K": 600}, "method": {"name": "the phonons' Boltzmann equation with three-phonon, four-phonon and isotope scattering, and wave-like tunnelling between branches, on forces from r²SCAN", "program": "The DFT code, phono3py 4.13 and FourPhonon 1.3, with our own scripts for the force constants", "known_error": "In our tests near 300 K, some in PBEsol, crystals that were too anharmonic for this method or had imaginary modes came out at 0.3 to 4 times the measured value."}, "notes": ["Ag and Au are ordered here on sites with like surroundings, over which a real sample may mix them at random. The conductivity is the ordered model's. Scattering by disorder is left out, so the disordered alloy's may be several times lower, above all where it mixes unlike masses.", "Wavevectors q are in the reciprocal axes of the conventional cell. After ≡ comes the shortest equivalent one.", "The values leave out spin–orbit coupling."], "caution": "Some of these results are doubtful; see the notes after them.", "structure": {"cell": {"a": 5.829, "b": 14.81, "c": 4.727, "beta": 106.85}, "sites": [["Ag", "4e", 0.25, 0.25, 0], ["Au", "4h", 0, 0.1096, 0.5], ["P", "4i", 0.3171, 0, 0.0335], ["P", "8j", 0.1671, 0.3802, 0.681]], "relaxed_in": "r²SCAN", "starting_structure": "a calculated one, made by putting other elements into a structure from the Materials Project or the Crystallography Open Database and relaxing it with the learned potential PET-OMat"}, "values": {"conductivity_W_per_m_K": null}, "ground_state": {"method": "r²SCAN", "program": "dft", "energy_above_hull_meV_per_atom": 7, "magnetic_order": "none"}, "notes_on_the_results": {"notes": ["The conductivity isn't settled, since at 600 K the calculated widths of its phonons are on average 11.1% of their frequencies, and we trust this perturbation theory only up to 8%. Without four-phonon scattering, whose calculated rates are unsure once they are so high, the mean width would be 1.8%. The fitted force constants give no imaginary phonon.", "The solution itself came to 1.26 W/(m K), as a mean over directions. That and the figures below may be far off, and count as no values. In our tests, crystals that were too anharmonic mostly came out at 0.4 to 0.9 times their measured conductivities, but CuI at 4 times. The force constants were fitted to the forces in 142 randomly displaced supercells, with Born charges found by perturbation theory with r²SCAN.", "By direction, the solution came to 1.71 W/(m K) along a, 0.83 along b and 1.41 along c, and its principal values are 0.83, 1.14 and 1.81. The lowest lies along b.", "The heat capacity is 2.05 MJ/(m³ K). In displacements as large as classical thermal motion's, the cubic forces are 24% of the harmonic ones. The strongest bonds set that figure, which says little of a loosely held atom. Over all the modes, most of which carry little heat, the phonons' widths are on average 11.1% of their frequencies, and would be 1.8% without four-phonon scattering. Four-phonon collisions make 34% of the scattering of those that carry the heat.", "Half of the heat is carried by phonons below 80 cm⁻¹, and nine tenths below 203, in a spectrum that reaches 479. Half is carried by free paths of over 4.1 nm, in modes that hold 3.6% of the heat capacity. Half is carried by phonons that are faster than 1.8 km/s, and half by those that live longer than 2.6 ps. These medians follow whichever modes still carry the heat, so more scattering can raise them. Those figures are of the mean over directions. In the worst one, half of the heat is carried by modes that hold 1.4% of the heat capacity, and the carriers' velocities have a median component that way of 1.4 km/s, and their lifetimes a median of 2.1 ps. In the best, those are 1.2%, 1.6 km/s and 3.4 ps.", "By frequency, in steps of 25 cm⁻¹ from zero, the shares of the heat are 18, 18, 10, 18, 7, 6, 7, 5, 3 and 2%, with 5% above 250. By branch, counted from the lowest at each wavevector, the first 6 carry 13, 13, 10, 0, 0 and 0%, and the other 24 together 63%.", "These are the 8 modes with the largest shares of the heat on this mesh of 858 wavevectors, each with its number of equivalent wavevectors, its frequency, speed and lifetime, and their joint share: branch 3 at q = (1/11, 0, 0), ×2, 27 cm⁻¹, 5.0 km/s, 26 ps, 4.4%; branch 1 at q = (0, 0, 1/13), ×2, 12 cm⁻¹, 2.4 km/s, 55 ps, 2.3%; branch 2 at q = (1/11, 0, 0), ×2, 12 cm⁻¹, 2.3 km/s, 50 ps, 1.7%; branch 3 at q = (1/11, 0, −1/13), ×2, 33 cm⁻¹, 3.9 km/s, 15 ps, 1.7%; branch 1 at q = (0, 1/3, 1/13), ×4, 14 cm⁻¹, 2.2 km/s, 23 ps, 1.6%; branch 2 at q = (1/11, 1/3, 1/13), ×4, 24 cm⁻¹, 3.0 km/s, 14 ps, 1.6%; branch 1 at q = (1/11, 0, 0), ×2, 8 cm⁻¹, 1.8 km/s, 63 ps, 1.4%; branch 2 at q = (1/11, 1/3, 0), ×4, 25 cm⁻¹, 3.4 km/s, 7.6 ps, 1.4%. The modes nearest Γ also stand for the longer waves that the mesh misses, so their shares, and those of the lowest frequencies, depend on the mesh. The four-phonon rates are sampled at random, so the lifetime and share of a mode that is scattered mostly that way can be far off.", "It would be 105% higher without four-phonon scattering, the same with one isotope of each element, and 1% lower by relaxation times, which treat every collision as resisting the flow. The rise without four-phonon scattering is more than those collisions' share suggests, partly since it rests on modes with little other scattering, which are sampled coarsely. Tunnelling between modes gives 12% of it, or 0.15 W/(m K), which is left out of the shares of the heat above. Our own correction for the longest sound waves, which phono3py's mesh samples poorly, gives 7% of the conductivity. In grains of 100 nm, whose walls scatter every phonon, it is 1.10 W/(m K), or 87% as much. That includes 0.15 W/(m K) of tunnelling, which was calculated again with the walls' scattering added to the modes' widths. Of the heat in those grains, tunnelling aside, half is carried below 86 cm⁻¹ and nine tenths below 212, and the lowest three branches carry 28%. With tunnelling, the conductivity within such a grain is 1.44 W/(m K) along a, 0.78 along b and 1.24 along c. Tunnelling isn't calculated again for the mean values without four-phonon scattering and with one isotope of each element, but is held at 0.15 W/(m K).", "By the fitted force constants, the lowest optical mode at Γ is 41 cm⁻¹, moving the atoms mostly along a, with 73% of its kinetic energy on Ag and 19% on Au; and the lowest mode of the waves that double the cell, at the zone-boundary point q = (1, 0, 0) ≡ (0, 1, 0), is 15 cm⁻¹, with 57% of its kinetic energy on Ag and 35% on Au. Under 40 cm⁻¹ the fit can be off by tens of cm⁻¹, and can hide a weak instability. A mode can be low because its atoms are heavy, so these shares needn't show which atom is held most loosely.", "At 600 K its phonons are strongly damped. Heat then also shifts their frequencies, which is left out, and can change the value by a third or more.", "A separate calculation of its harmonic spectrum, by frozen waves, found no imaginary mode at its own wavevectors.", "The remaining notes are on the crystal's structure and ground state.", "The crystal lies 7 meV per atom above another structure of this formula, one from our own calculations in space group C2/m too but with its atoms arranged differently.", "In r²SCAN, a gap as narrow as this crystal's is often half the real one, or less."]}, "run_times": {"this_property": ["Drawing of randomly displaced supercells: 1 s on 4 vCPUs (AMD EPYC).", "r²SCAN single point, 146 runs: from 10 s (40 atoms, 18 k-points) to 39 s (50 atoms, 36 k-points) on 16 vCPUs (AMD EPYC), summing to 49 min.", "r²SCAN DFPT permittivity and Born charges with their ground state (10 atoms, 135 k-points, 189-point k-mesh for the density and further k-points of its own for the field's response): 1.9 min on 16 vCPUs (AMD EPYC).", "phono3py and FourPhonon, phonon Boltzmann transport with three-phonon scattering and randomly sampled four-phonon processes, after a fit of force constants to given forces (10 atoms, 858 three-phonon q-points): 7.2 min on 16 vCPUs (AMD EPYC).", "Together these used 16 vCPU-hours."]}}